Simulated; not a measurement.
{"formula": "Cs2Zn3ScF12", "space_group": "R-3m", "property": "orbital make-up of the electronic states", "method": {"name": "r²SCAN, with Löwdin's projections of the states", "program": "our DFT code", "known_error": "In our tests on 61 crystals, our DFT code and VASP agreed within 0.05 eV on a centre and 1 point on a share nine times in ten, but another choice of orbitals often changes a share by 10 to 60% of itself, and typically moves a centre by 0.1 eV, or by 0.3 for an early metal's d and 0.7 for a metal's p."}, "notes": ["Our DFT code projects the states on free atoms' orbitals, made orthogonal by Löwdin's method, and our own script averages over energy, so counts and shares are approximate."], "caution": "The crystal's structure or ground state is in some doubt; see the notes after the results.", "structure": {"cell": {"a": 7.285, "c": 18.686}, "sites": [["Cs", "6c", 0, 0, 0.3816], ["Zn", "9d", 0.5, 0, 0.5], ["Sc", "3a", 0, 0, 0], ["F", "18h", 0.1291, 0.8709, 0.184], ["F", "18h", 0.1332, 0.8668, 0.9405]], "relaxed_in": "r²SCAN", "starting_structure": "a calculated one from the Alexandria database"}, "values": {"filled_shells": null, "shares_at_the_fermi_level_percent": null}, "ground_state": {"method": "r²SCAN", "program": "our DFT code", "energy_above_hull_meV_per_atom": 0, "magnetic_order": "none"}, "notes_on_the_results": {"notes": ["A run for this analysis departs from the ground state's: a moment differs by 0.23 μB. So one of the two isn't converged, or they are in different states. For that reason its figures, which follow, don't count as the crystal's values. Filled states per atom, of the shells that this analysis covers, with their centre, and in brackets their mean energies around the 10% and the 90% mark: Cs 5p, 6.0 electrons at −5.31 eV (−5.51 to −4.56); Zn 3d, 9.8 electrons at −3.56 eV (−5.03 to −1.07); Sc 3d, 1.0 electrons at −2.82 eV (−4.51 to −1.63); F 2p, 5.7 electrons at −2.31 eV (−4.68 to −0.96). Energies are from the Fermi level, and states are counted down to −12 eV, or −17 for Cs 5p and Zn 3d. A shell may have gaps between its marks, and a little weight in a distant band can pull either one far out. The d shell of Sc is wide enough to take in part of its neighbours' states, so its count can be too high.", "A run for this analysis departs from the ground state's: a moment differs by 0.23 μB. So one of the two isn't converged, or they are in different states. For that reason its figures, which follow, don't count as the crystal's values. States at the Fermi level, per eV and per atom of each element: Zn 3d 0.445, Sc 3d 0.008 and F 2p 0.184. So the states there are 37% Zn 3d, 61% F 2p and 2% in other orbitals. All the states, of both spins, per eV and atom: 0.200 at the Fermi level. Below it they average 0.191 over 0.3 eV and 0.754 over 1.5 eV, and above it 0.139 and 0.037. Within 1.5 eV of the Fermi level, and averaged over about 0.1 eV, that density is highest (2.35) at the lower end of that range. It is lowest (0.000) at the upper end of that range. The empty d shell of Cs isn't projected on, though those of Ca, Sr and Ba are. So the other atoms' figures take in part of that weight, and can read up to about a fifth higher than they would beside one of those three.", "The remaining notes are on the crystal's structure and ground state.", "The ground state's Fermi level lies about 0.4 eV below a gap of about 5.7 eV, with 1 hole between them for every 18 atoms.", "By the formula's charges, its anions' p bands have holes, which r²SCAN tends to spread too far. A real crystal would probably trap those, on single anions or between two, and so have a gap."]}, "run_times": {"this_property": ["Our DFT code, r²SCAN single point with density of states, 3 runs (18 atoms, 11×11×11 k-mesh for the density of states, spin-polarised): from 1.9 min (6×6×6 k-mesh) to 13 min (9×9×9 k-mesh) on 16 vCPUs (Intel Xeon), summing to 23 min."]}}